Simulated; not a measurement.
{"formula": "CdPaPuO6", "space_group": "P4_2nm", "property": "effective masses", "method": {"name": "r²SCAN without spin–orbit coupling or phonons, as the bare bands' conductivity masses, averaged over each edge's carriers at 300 K", "program": "The DFT code and BoltzTraP2 26.3.1"}, "notes": ["A carrier's mass is the harmonic mean over directions.", "The distance to the next band is the least at one k-point, among the states within 0.1 eV of the edge.", "The masses are averaged over magnetic domains.", "The moments are held in their order, which a real crystal may have lost at 300 K. Another order, even of nearly the same energy, can halve or double a heavy mass.", "Values are capped at 50 mₑ. A heavier mass is only rough, and the interpolation's noise can make it far too light.", "In reality an actinide's 5f bands are much changed by spin–orbit coupling and by correlation, which are left out, so the figures for any edge that is made of them are only a rough guide.", "The remaining notes are on the crystal's structure and ground state.", "Few compounds of Pa have been made, so a missing competing phase is likelier than usual.", "A partly filled 5f shell has several states in r²SCAN, and a calculation can end in one that is up to 0.1 eV per atom above the lowest, with another gap and another ranking of the magnetic orders.", "r²SCAN puts the filled 5f levels of plutonium too high and the empty ones too low, so the real gap may be much wider than r²SCAN's, as it was by 1.5 to 2 eV in our tests of three dioxides.", "r²SCAN can choose the wrong magnetic order, or give one to a crystal that really has none."], "caution": "Some of these results are doubtful; see the notes after them.", "values": {"electron_mass_mₑ": "over 50", "electron_masses_by_direction_mₑ": {"in the ab plane": "over 50", "along c": "over 50"}, "electron_density_of_states_mass_mₑ": 34, "effective_density_of_conduction_states_at_300_K_per_cm3": 4.9e+21, "distance_to_the_next_conduction_band_of_its_spin_eV": 0.0, "hole_mass_mₑ": 7.5, "hole_masses_by_direction_mₑ": {"in the ab plane": 17, "along c": 3.5}, "hole_density_of_states_mass_mₑ": 8.5, "effective_density_of_valence_states_at_300_K_per_cm3": 6.2e+20, "distance_to_the_next_valence_band_of_its_spin_eV": 0.0}, "structure": {"cell": {"a": 5.067, "c": 10.416}, "sites": [["Cd", "2a", 0, 0, 0], ["Pa", "2a", 0, 0, 0.3322], ["Pu", "2a", 0, 0, 0.6676], ["O", "4c", 0.1802, 0.1802, 0.5024], ["O", "4c", 0.1986, 0.1986, 0.8231], ["O", "4c", 0.2034, 0.2034, 0.1752]], "relaxed_in": "r²SCAN", "starting_structure": "a calculated one from the Alexandria database"}, "ground_state": {"method": "r²SCAN", "program": "dft", "energy_above_hull_meV_per_atom": 66, "magnetic_order": "antiferromagnetic", "kind_of_order_is_decided_in_this_method": false}, "notes_on_the_results": {"notes": ["Electrons: 230 mₑ in the ab plane and 99000 along c, with a harmonic mean of 340. Their density-of-states mass, with all bands and valleys, is 33.7 mₑ. Two bands of one spin meet at the edge, to within 5 meV.", "The gap of these bands, 1.32 eV, is well under HSE06's, 2.99, so their edges may be other states than the real ones, or have other shapes.", "The magnetic cell is twice as large as the crystal's primitive cell. That folds the bands, so the next band can be the same one, brought from another wavevector.", "The remaining notes are on the crystal's structure and ground state.", "The ground state's moments on plutonium are the spins alone, without the orbital moments that spin–orbit coupling brings. The real moments on plutonium, and their order, may be quite different, or they may vanish.", "Its orders lie further apart than couplings of spins could put them, mostly by their fillings of the 5f orbitals, so the order is in doubt."], "on_the_method": {"known_error": "We have no test on magnets or on bands as narrow as its electrons' and holes', whose masses depend strongly on the functional, and whose real carriers often hop as small polarons."}}, "run_times": {"this_property": ["r²SCAN single point with band energies, 7 runs (36 atoms, 72 k-points, spin-polarised): from 5.5 min (bands at 36 k-points) to 19 min (bands at 160 k-points) on 16 vCPUs, summing to 70 min.", "BoltzTraP2, band interpolation and Boltzmann transport (36 atoms, 24 bands, 280 irreducible k-points): 11 s on 4 vCPUs (AMD EPYC).", "Together these used 19 vCPU-hours."]}}